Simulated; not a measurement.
{"formula": "Ni2Rh9Pt", "space_group": "P4/mmm", "property": "orbital make-up of the electronic states", "method": {"name": "r²SCAN, with Löwdin's projections of the states", "program": "our DFT code", "known_error": "In our tests on 61 crystals, our DFT code and VASP agreed within 0.05 eV on a centre and 1 point on a share nine times in ten, but another choice of orbitals often changes a share by 10 to 60% of itself, and typically moves a centre by 0.1 eV, or by 0.3 for an early metal's d and 0.7 for a metal's p."}, "notes": ["Our DFT code projects the states on free atoms' orbitals, made orthogonal by Löwdin's method, and our own script averages over energy, so counts and shares are approximate.", "A shell's centre is the mean energy of the middle 80% of its filled states, over all its element's atoms, and its marks are the means around their 10% and 90% points. Its count includes its share of the bonds, so a formally empty shell has one too.", "Energies are from the Fermi level, and states are counted down to −12 eV. A shell may have gaps between its marks, so its centre is a mean and needn't be a level. Weight in a distant band can pull a mark far out, and the centre too.", "Densities of states are of both spins, and are converged to about 5%, except beside narrow peaks and in dips. Those at the Fermi level are averaged over about 0.1 eV, so beside a steep edge they take in its tail.", "The rest of the states lies in shells that aren't named, such as most elements' outer s, or in no orbital, as between the atoms. Most metals' empty p shells aren't projected on, so their neighbours' counts and shares take in part of that weight.", "These states are calculated without spin–orbit coupling, which would split Pt 5d.", "The remaining notes are on the crystal's structure and ground state.", "r²SCAN can give a metal moments that are too large, or that the real one lacks, and can choose the wrong order."], "caution": "The crystal's structure or ground state is in some doubt; see the notes after the results.", "values": {"filled_shells": {"Ni 3d": {"electrons_per_atom": 8.7, "centre_eV": -2.27, "lower_mark_eV": -4.3, "upper_mark_eV": -0.7}, "Rh 4d": {"electrons_per_atom": 8.2, "centre_eV": -3.02, "lower_mark_eV": -5.5, "upper_mark_eV": -0.7}, "Pt 5d": {"electrons_per_atom": 8.8, "centre_eV": -4.07, "lower_mark_eV": -6.0, "upper_mark_eV": -1.1}}, "states_at_the_fermi_level_per_eV_per_atom": 1.11, "mean_states_per_eV_per_atom_in_ranges_from_the_fermi_level": {"−1.5 to 0 eV": 1.42, "−0.3 to 0 eV": 1.12, "0 to 0.3 eV": 1.16, "0 to 1.5 eV": 0.94}, "shares_at_the_fermi_level_percent": {"Rh 4d": 77, "Ni 3d": 10, "Pt 5d": 7, "the rest": 6}, "states_at_the_fermi_level_per_eV_per_atom_of_its_element": {"Ni 3d": 0.66, "Rh 4d": 1.13, "Pt 5d": 0.95}}, "structure": {"cell": {"a": 3.782, "c": 11.313}, "sites": [["Ni", "2g", 0, 0, 0.3362], ["Rh", "1c", 0.5, 0.5, 0], ["Rh", "2e", 0, 0.5, 0.5], ["Rh", "2h", 0.5, 0.5, 0.3359], ["Rh", "4i", 0, 0.5, 0.1727], ["Pt", "1a", 0, 0, 0]], "relaxed_in": "r²SCAN", "starting_structure": "a calculated one from the Alexandria database"}, "ground_state": {"method": "r²SCAN", "program": "our DFT code", "energy_above_hull_meV_per_atom": 41, "magnetic_order": "antiferromagnetic", "kind_of_order_is_decided_in_this_method": false}, "notes_on_the_results": {"notes": ["Within 1.5 eV of the Fermi level the density of states, per eV and atom and averaged over about 0.1 eV, is highest (1.70) at −0.85 eV. Within 1.5 eV of the Fermi level it is lowest (0.30) at the upper end of that range.", "The remaining notes are on the crystal's structure and ground state.", "The magnetic order is undecided, since the lowest states are too close to rank with confidence."]}, "run_times": {"this_property": ["Our DFT code, r²SCAN single point with density of states (24 atoms, 243 k-points, 867-point k-mesh for the density of states, spin-polarised): 1.7 min on 16 vCPUs (Intel Xeon)."]}}